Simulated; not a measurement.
{"material": "amorphous Si₀.₈Ta₀.₂O₂.₁ on GaN", "family": "amorphous insulators on GaN and silicon carbide", "design": {"channel": "GaN", "host": "Si", "guest": "Ta", "share": 0.2, "nitrogen": 0}, "what": "one periodic stack of amorphous Si₀.₈Ta₀.₂O₂.₁ and GaN(0001), with two interfaces", "formula": "Ga120Ta8H18N120O93Si32", "method": "Quenched from the melt with the learned potential PET-MAD, and partly relaxed in r²SCAN with the channel's inner planes held. The barriers use this stack's line-up, HSE06 edges for the channel, and dielectric-dependent PBE0 edges for the vibrating glass. The channel is two mirrored halves, whose backs are capped with hydrogen and face each other across a gap.", "check_against_measurements": {"summary": "Barriers for holes were compared with 18 photoemission values from three groups, mostly of simple oxides on GaN. A change of insulator within one group's values was 0.63 eV off, against 1.03 eV for predicting no change, but among the metal oxides alone it was hardly better than predicting no change. Barriers for electrons failed the same check (1.6 eV off, no better than no change), and oxynitrides, the interface's own dipole and the other properties are unchecked.", "properties": {"barrier for holes": {"bar": "missed, with an error in a change of 0.63 eV, where 0.5 was allowed and predicting no change gives 1.03", "least_change_taken_as_resolved": "0.65 eV"}}, "failed": {"barrier for electrons": "an error in a change of 1.63 eV, against a bar of 0.50 and 1.60 for predicting no change"}}, "known_limit": "Against 12 measured cases on GaN and SiC, ten of this method's conduction edges were within about 0.8 eV, as often high as low. MgO's was about 3 eV too low, and that of an oxide of Al and Ti 1.5 eV too high. So a change in the barrier for electrons between insulators was no better than predicting none.", "caveats": ["By our own rule, a cell is partly crystallised if its cations' strongest Bragg peak is over half a perfect crystal's. Glassy ones have 0.15 to 0.4 of it, and some lie between.", "The hybrid's gaps of these glasses can miss those of real films by about 2 eV either way. Silica's is 9.9 eV against a measured 8.9 (Afanas'ev and Stesmans, 2000), and MgO's barriers on GaN are 2.3 eV for holes and 0.1 for electrons, against a measured 1.2 and 2.8 (Supardan and colleagues, 2019)."], "against_photoemission": "This very pair wasn't compared. In the check's SiO₂ on GaN, the barrier for holes is within 0.1 eV of the median of 2 series of measurements (whose values span 1.2 eV). This design may miss by another amount.", "quench_ps": 13.8, "partly_crystallised": false, "strongest_bragg_peak_of_the_cations": 0.196, "barriers_ev": {"electrons": 3.546, "holes": 1.549}, "r2scan_gap_at_one_k_point_ev": 2.22, "largest_force_left_ev_angstrom": 0.118, "structure_from_learned_potential": {"lattice_angstrom": [[9.567, 5.524, 0.0], [-9.567, 5.524, 0.0], [0.0, 0.0, 48.794]], "sites_fractional": [["Ga", 0.9956, 0.4923, 0.5726], ["Ga", 0.1682, 0.8297, 0.5744], ["Ga", 0.0104, 0.9998, 0.5751], ["Ga", 0.165, 0.3314, 0.5714], ["Ga", 0.3268, 0.6622, 0.5739], ["Ga", 0.3312, 0.1655, 0.5693], ["Ga", 0.497, 0.5028, 0.5767], ["Ga", 0.6695, 0.8352, 0.5762], ["Ga", 0.4984, 0.9985, 0.5799], ["Ga", 0.6693, 0.3302, 0.575], ["Ga", 0.8414, 0.6653, 0.5773], ["Ga", 0.8339, 0.163, 0.5725], ["N", 0.1616, 0.6595, 0.5606], ["N", 0.3368, 0.0014, 0.5622], ["N", 0.1681, 0.1665, 0.5595], ["N", 0.3342, 0.5016, 0.5604], ["N", 0.4973, 0.8317, 0.564], ["N", 0.5012, 0.3352, 0.5638], ["N", 0.6707, 0.6665, 0.5646], ["N", 0.8407, 0.9982, 0.5622], ["N", 0.6633, 0.1592, 0.5619], ["N", 0.8307, 0.4985, 0.5611], ["N", 0.0033, 0.831, 0.5618], ["N", 0.9975, 0.3266, 0.5594], ["Ga", 0.166, 0.6654, 0.5212], ["Ga", 0.3346, 0.9989, 0.5217], ["Ga", 0.1656, 0.1661, 0.5202], ["Ga", 0.3341, 0.501, 0.5212], ["Ga", 0.4998, 0.8339, 0.523], ["Ga", 0.5018, 0.3354, 0.5219], ["Ga", 0.668, 0.667, 0.5232], ["Ga", 0.8347, 0.9996, 0.522], ["Ga", 0.6653, 0.165, 0.5221], ["Ga", 0.8331, 0.5006, 0.5217], ["Ga", 0.0001, 0.8324, 0.522], ["Ga", 0.9993, 0.3326, 0.5204], ["N", 0.0, 0.5, 0.5087], ["N", 0.1667, 0.8333, 0.5087], ["N", 0.0, 0.0, 0.5087], ["N", 0.1667, 0.3333, 0.5087], ["N", 0.3333, 0.6667, 0.5087], ["N", 0.3333, 0.1667, 0.5087], ["N", 0.5, 0.5, 0.5087], ["N", 0.6667, 0.8333, 0.5087], ["N", 0.5, 0.0, 0.5087], ["N", 0.6667, 0.3333, 0.5087], ["N", 0.8333, 0.6667, 0.5087], ["N", 0.8333, 0.1667, 0.5087], ["Ga", 0.0, 0.5, 0.4686], ["Ga", 0.1667, 0.8333, 0.4686], ["Ga", 0.0, 0.0, 0.4686], ["Ga", 0.1667, 0.3333, 0.4686], ["Ga", 0.3333, 0.6667, 0.4686], ["Ga", 0.3333, 0.1667, 0.4686], ["Ga", 0.5, 0.5, 0.4686], ["Ga", 0.6667, 0.8333, 0.4686], ["Ga", 0.5, 0.0, 0.4686], ["Ga", 0.6667, 0.3333, 0.4686], ["Ga", 0.8333, 0.6667, 0.4686], ["Ga", 0.8333, 0.1667, 0.4686], ["N", 0.1667, 0.6667, 0.4554], ["N", 0.3333, 1.0, 0.4554], ["N", 0.1667, 0.1667, 0.4554], ["N", 0.3333, 0.5, 0.4554], ["N", 0.5, 0.8333, 0.4554], ["N", 0.5, 0.3333, 0.4554], ["N", 0.6667, 0.6667, 0.4554], ["N", 0.8333, 1.0, 0.4554], ["N", 0.6667, 0.1667, 0.4554], ["N", 0.8333, 0.5, 0.4554], ["N", 0.0, 0.8333, 0.4554], ["N", 1.0, 0.3333, 0.4554], ["Ga", 0.1667, 0.6667, 0.4153], ["Ga", 0.3333, 1.0, 0.4153], ["Ga", 0.1667, 0.1667, 0.4153], ["Ga", 0.3333, 0.5, 0.4153], ["Ga", 0.5, 0.8333, 0.4153], ["Ga", 0.5, 0.3333, 0.4153], ["Ga", 0.6667, 0.6667, 0.4153], ["Ga", 0.8333, 1.0, 0.4153], ["Ga", 0.6667, 0.1667, 0.4153], ["Ga", 0.8333, 0.5, 0.4153], ["Ga", 0.0, 0.8333, 0.4153], ["Ga", 1.0, 0.3333, 0.4153], ["N", 0.0, 0.5, 0.4022], ["N", 0.1667, 0.8333, 0.4022], ["N", 0.0, 0.0, 0.4022], ["N", 0.1667, 0.3333, 0.4022], ["N", 0.3333, 0.6667, 0.4022], ["N", 0.3333, 0.1667, 0.4022], ["N", 0.5, 0.5, 0.4022], ["N", 0.6667, 0.8333, 0.4022], ["N", 0.5, 0.0, 0.4022], ["N", 0.6667, 0.3333, 0.4022], ["N", 0.8333, 0.6667, 0.4022], ["N", 0.8333, 0.1667, 0.4022], ["Ga", 0.0, 0.5, 0.3621], ["Ga", 0.1667, 0.8333, 0.3621], ["Ga", 0.0, 0.0, 0.3621], ["Ga", 0.1667, 0.3333, 0.3621], ["Ga", 0.3333, 0.6667, 0.3621], ["Ga", 0.3333, 0.1667, 0.3621], ["Ga", 0.5, 0.5, 0.3621], ["Ga", 0.6667, 0.8333, 0.3621], ["Ga", 0.5, 0.0, 0.3621], ["Ga", 0.6667, 0.3333, 0.3621], ["Ga", 0.8333, 0.6667, 0.3621], ["Ga", 0.8333, 0.1667, 0.3621], ["N", 0.1667, 0.6667, 0.349], ["N", 0.3333, 1.0, 0.349], ["N", 0.1667, 0.1667, 0.349], ["N", 0.3333, 0.5, 0.349], ["N", 0.5, 0.8333, 0.349], ["N", 0.5, 0.3333, 0.349], ["N", 0.6667, 0.6667, 0.349], ["N", 0.8333, 1.0, 0.349], ["N", 0.6667, 0.1667, 0.349], ["N", 0.8333, 0.5, 0.349], ["N", 0.0, 0.8333, 0.349], ["N", 1.0, 0.3333, 0.349], ["H", 0.3333, 1.0, 0.3281], ["H", 0.1667, 0.1667, 0.3281], ["H", 0.3333, 0.5, 0.3281], ["H", 0.5, 0.8333, 0.3281], ["H", 0.6667, 0.6667, 0.3281], ["H", 0.6667, 0.1667, 0.3281], ["H", 0.8333, 0.5, 0.3281], ["H", 0.0, 0.8333, 0.3281], ["H", 1.0, 0.3333, 0.3281], ["Ga", 0.9999, 0.5066, 0.0003], ["Ga", 0.1712, 0.8364, 0.9979], ["Ga", 0.9976, 0.0009, 0.9991], ["Ga", 0.1643, 0.3423, 0.9954], ["Ga", 0.332, 0.6621, 0.0045], ["Ga", 0.3276, 0.1704, 0.9996], ["Ga", 0.5005, 0.4997, 0.9993], ["Ga", 0.6656, 0.8326, 0.0015], ["Ga", 0.5024, 0.0029, 0.9983], ["Ga", 0.6658, 0.3323, 0.0074], ["Ga", 0.8321, 0.6685, 0.0036], ["Ga", 0.841, 0.1661, 0.9979], ["N", 0.1701, 0.6707, 0.0133], ["N", 0.3374, 0.0067, 0.0121], ["N", 0.1611, 0.1733, 0.0122], ["N", 0.3345, 0.4971, 0.0132], ["N", 0.4968, 0.8337, 0.0129], ["N", 0.4993, 0.3337, 0.0135], ["N", 0.6645, 0.6649, 0.0151], ["N", 0.8307, 0.9988, 0.0137], ["N", 0.6733, 0.1682, 0.0126], ["N", 0.8309, 0.5001, 0.0149], ["N", 0.0042, 0.8348, 0.0125], ["N", 0.0004, 0.3407, 0.0121], ["Ga", 0.1667, 0.6678, 0.0535], ["Ga", 0.3342, 0.0012, 0.0523], ["Ga", 0.1652, 0.1682, 0.0522], ["Ga", 0.3329, 0.4978, 0.0533], ["Ga", 0.5004, 0.8341, 0.0534], ["Ga", 0.4981, 0.3335, 0.0539], ["Ga", 0.6657, 0.6662, 0.054], ["Ga", 0.8337, 0.0002, 0.0531], ["Ga", 0.6683, 0.1649, 0.0534], ["Ga", 0.8345, 0.5009, 0.0547], ["Ga", 0.0019, 0.835, 0.0529], ["Ga", 0.0008, 0.334, 0.0522], ["N", 0.0, 0.5, 0.0663], ["N", 0.1667, 0.8333, 0.0663], ["N", 0.0, 0.0, 0.0663], ["N", 0.1667, 0.3333, 0.0663], ["N", 0.3333, 0.6667, 0.0663], ["N", 0.3333, 0.1667, 0.0663], ["N", 0.5, 0.5, 0.0663], ["N", 0.6667, 0.8333, 0.0663], ["N", 0.5, 0.0, 0.0663], ["N", 0.6667, 0.3333, 0.0663], ["N", 0.8333, 0.6667, 0.0663], ["N", 0.8333, 0.1667, 0.0663], ["Ga", 0.0, 0.5, 0.1065], ["Ga", 0.1667, 0.8333, 0.1065], ["Ga", 0.0, 0.0, 0.1065], ["Ga", 0.1667, 0.3333, 0.1065], ["Ga", 0.3333, 0.6667, 0.1065], ["Ga", 0.3333, 0.1667, 0.1065], ["Ga", 0.5, 0.5, 0.1065], ["Ga", 0.6667, 0.8333, 0.1065], ["Ga", 0.5, 0.0, 0.1065], ["Ga", 0.6667, 0.3333, 0.1065], ["Ga", 0.8333, 0.6667, 0.1065], ["Ga", 0.8333, 0.1667, 0.1065], ["N", 0.1667, 0.6667, 0.1196], ["N", 0.3333, 1.0, 0.1196], ["N", 0.1667, 0.1667, 0.1196], ["N", 0.3333, 0.5, 0.1196], ["N", 0.5, 0.8333, 0.1196], ["N", 0.5, 0.3333, 0.1196], ["N", 0.6667, 0.6667, 0.1196], ["N", 0.8333, 1.0, 0.1196], ["N", 0.6667, 0.1667, 0.1196], ["N", 0.8333, 0.5, 0.1196], ["N", 0.0, 0.8333, 0.1196], ["N", 1.0, 0.3333, 0.1196], ["Ga", 0.1667, 0.6667, 0.1597], ["Ga", 0.3333, 1.0, 0.1597], ["Ga", 0.1667, 0.1667, 0.1597], ["Ga", 0.3333, 0.5, 0.1597], ["Ga", 0.5, 0.8333, 0.1597], ["Ga", 0.5, 0.3333, 0.1597], ["Ga", 0.6667, 0.6667, 0.1597], ["Ga", 0.8333, 1.0, 0.1597], ["Ga", 0.6667, 0.1667, 0.1597], ["Ga", 0.8333, 0.5, 0.1597], ["Ga", 0.0, 0.8333, 0.1597], ["Ga", 1.0, 0.3333, 0.1597], ["N", 0.0, 0.5, 0.1728], ["N", 0.1667, 0.8333, 0.1728], ["N", 0.0, 0.0, 0.1728], ["N", 0.1667, 0.3333, 0.1728], ["N", 0.3333, 0.6667, 0.1728], ["N", 0.3333, 0.1667, 0.1728], ["N", 0.5, 0.5, 0.1728], ["N", 0.6667, 0.8333, 0.1728], ["N", 0.5, 0.0, 0.1728], ["N", 0.6667, 0.3333, 0.1728], ["N", 0.8333, 0.6667, 0.1728], ["N", 0.8333, 0.1667, 0.1728], ["Ga", 0.0, 0.5, 0.2129], ["Ga", 0.1667, 0.8333, 0.2129], ["Ga", 0.0, 0.0, 0.2129], ["Ga", 0.1667, 0.3333, 0.2129], ["Ga", 0.3333, 0.6667, 0.2129], ["Ga", 0.3333, 0.1667, 0.2129], ["Ga", 0.5, 0.5, 0.2129], ["Ga", 0.6667, 0.8333, 0.2129], ["Ga", 0.5, 0.0, 0.2129], ["Ga", 0.6667, 0.3333, 0.2129], ["Ga", 0.8333, 0.6667, 0.2129], ["Ga", 0.8333, 0.1667, 0.2129], ["N", 0.1667, 0.6667, 0.226], ["N", 0.3333, 1.0, 0.226], ["N", 0.1667, 0.1667, 0.226], ["N", 0.3333, 0.5, 0.226], ["N", 0.5, 0.8333, 0.226], ["N", 0.5, 0.3333, 0.226], ["N", 0.6667, 0.6667, 0.226], ["N", 0.8333, 1.0, 0.226], ["N", 0.6667, 0.1667, 0.226], ["N", 0.8333, 0.5, 0.226], ["N", 0.0, 0.8333, 0.226], ["N", 1.0, 0.3333, 0.226], ["H", 0.3333, 1.0, 0.2469], ["H", 0.1667, 0.1667, 0.2469], ["H", 0.3333, 0.5, 0.2469], ["H", 0.5, 0.8333, 0.2469], ["H", 0.6667, 0.6667, 0.2469], ["H", 0.6667, 0.1667, 0.2469], ["H", 0.8333, 0.5, 0.2469], ["H", 0.0, 0.8333, 0.2469], ["H", 1.0, 0.3333, 0.2469], ["O", 0.6889, 0.0296, 0.6561], ["O", 0.3157, 0.1698, 0.8375], ["O", 0.4673, 0.2325, 0.7707], ["Si", 0.8543, 0.9072, 0.7533], ["O", 0.0263, 0.4392, 0.8402], ["O", 0.0905, 0.6601, 0.645], ["O", 0.8786, 0.4155, 0.7041], ["O", 0.1413, 0.8689, 0.7494], ["Si", 0.8459, 0.3605, 0.9169], ["O", 0.6851, 0.2493, 0.7429], ["O", 0.3577, 0.2768, 0.9104], ["O", 0.5903, 0.9584, 0.8068], ["Si", 0.7543, 0.8424, 0.9054], ["O", 0.9916, 0.5841, 0.9679], ["Ta", 0.7162, 0.619, 0.7671], ["O", 0.7419, 0.5471, 0.8013], ["O", 0.526, 0.4891, 0.76], ["O", 0.661, 0.7976, 0.9654], ["O", 0.6461, 0.3541, 0.6801], ["O", 0.0871, 0.6158, 0.8797], ["O", 0.7757, 0.939, 0.8385], ["O", 0.3437, 0.3884, 0.8616], ["O", 0.5104, 0.0184, 0.6173], ["O", 0.1546, 0.4484, 0.7912], ["O", 0.2166, 0.4419, 0.9054], ["Si", 0.8395, 0.8457, 0.8501], ["O", 0.093, 0.0203, 0.6087], ["Si", 0.1611, 0.8759, 0.9327], ["O", 0.5239, 0.5204, 0.9621], ["O", 0.2785, 0.7832, 0.721], ["O", 0.9966, 0.7573, 0.9298], ["Si", 0.4157, 0.3412, 0.8382], ["O", 0.8105, 0.4816, 0.9266], ["O", 0.9915, 0.3967, 0.9306], ["O", 0.9845, 0.3008, 0.7421], ["O", 0.1633, 0.144, 0.6583], ["O", 0.6885, 0.8856, 0.612], ["O", 0.0443, 0.1891, 0.8097], ["Si", 0.2996, 0.4671, 0.623], ["Si", 0.2279, 0.7137, 0.8969], ["O", 0.5112, 0.8158, 0.7426], ["Si", 0.5182, 0.1758, 0.7448], ["O", 0.7272, 0.2114, 0.9273], ["O", 0.4027, 0.3279, 0.678], ["Si", 0.903, 0.6143, 0.946], ["O", 0.2242, 0.6447, 0.9269], ["O", 0.0247, 0.8603, 0.6528], ["O", 0.2627, 0.2826, 0.7597], ["Ta", 0.1228, 0.0935, 0.8276], ["O", 0.8867, 0.3724, 0.7836], ["Si", 0.1676, 0.7388, 0.7458], ["O", 0.073, 0.1819, 0.9207], ["O", 0.5095, 0.9558, 0.6958], ["Si", 0.9533, 0.0816, 0.943], ["O", 0.2223, 0.8654, 0.9621], ["Si", 0.5724, 0.0866, 0.935], ["O", 0.2023, 0.4557, 0.9638], ["O", 0.2704, 0.5352, 0.7452], ["Ta", 0.8715, 0.4065, 0.7434], ["Si", 0.964, 0.6974, 0.6432], ["O", 0.8049, 0.1824, 0.8269], ["O", 0.8615, 0.3652, 0.8839], ["Si", 0.0502, 0.0092, 0.6407], ["O", 0.0956, 0.1565, 0.8636], ["Si", 0.9581, 0.4924, 0.8633], ["O", 0.1776, 0.305, 0.7011], ["Si", 0.5228, 0.8901, 0.8843], ["O", 0.6989, 0.322, 0.6113], ["Si", 0.8117, 0.4292, 0.6762], ["O", 0.1985, 0.0341, 0.9281], ["O", 0.617, 0.8196, 0.8895], ["Si", 0.7765, 0.0182, 0.6312], ["Si", 0.4855, 0.2477, 0.6853], ["O", 0.7935, 0.6436, 0.9651], ["Si", 0.4144, 0.3437, 0.775], ["O", 0.2476, 0.8229, 0.6064], ["O", 0.9173, 0.8342, 0.7767], ["O", 0.7883, 0.5225, 0.7483], ["O", 0.5204, 0.9722, 0.9111], ["O", 0.1803, 0.3307, 0.608], ["O", 0.83, 0.1698, 0.6128], ["Si", 0.4439, 0.8931, 0.7252], ["O", 0.4556, 0.5113, 0.6129], ["O", 0.7696, 0.979, 0.764], ["Ta", 0.9758, 0.3226, 0.8096], ["O", 0.9091, 0.0177, 0.6436], ["O", 0.0178, 0.0219, 0.7448], ["Si", 0.6917, 0.0223, 0.8335], ["O", 0.168, 0.0384, 0.7921], ["O", 0.86, 0.5399, 0.8481], ["O", 0.6657, 0.7368, 0.7899], ["O", 0.59, 0.9995, 0.8591], ["O", 0.7332, 0.6832, 0.8443], ["O", 0.2289, 0.7181, 0.7747], ["Ta", 0.2115, 0.2816, 0.8917], ["Si", 0.6579, 0.6631, 0.9528], ["Ta", 0.5814, 0.8357, 0.7792], ["O", 0.571, 0.0184, 0.9641], ["O", 0.4138, 0.6677, 0.7913], ["O", 0.4379, 0.1148, 0.6649], ["O", 0.2325, 0.8555, 0.9055], ["Si", 0.8381, 0.3261, 0.6223], ["O", 0.4757, 0.1572, 0.9368], ["Si", 0.1587, 0.4791, 0.9334], ["O", 0.3606, 0.7974, 0.6526], ["Ta", 0.1655, 0.3457, 0.7377], ["O", 0.7018, 0.6938, 0.9211], ["O", 0.5817, 0.406, 0.8437], ["Ta", 0.4998, 0.9877, 0.6561], ["Si", 0.2477, 0.2969, 0.6722], ["O", 0.9215, 0.1754, 0.9646], ["O", 0.9927, 0.9056, 0.8358], ["O", 0.8485, 0.3391, 0.6547], ["O", 0.7575, 0.7603, 0.7376], ["Si", 0.7284, 0.5419, 0.8343], ["O", 0.4002, 0.3798, 0.8064], ["O", 0.978, 0.4444, 0.6083], ["Si", 0.3403, 0.1755, 0.936], ["O", 0.3659, 0.7616, 0.8783], ["O", 0.4566, 0.0103, 0.7474], ["O", 0.2793, 0.6076, 0.6143], ["Si", 0.0793, 0.9471, 0.7667], ["O", 0.8691, 0.8646, 0.8826], ["O", 0.993, 0.986, 0.9622], ["Si", 0.238, 0.7198, 0.6303], ["O", 0.324, 0.2316, 0.9653], ["O", 0.8965, 0.6768, 0.613], ["O", 0.8563, 0.585, 0.6652], ["O", 0.0382, 0.5873, 0.7407], ["O", 0.4537, 0.2024, 0.717], ["O", 0.2674, 0.4322, 0.6551], ["Si", 0.2651, 0.5933, 0.7771], ["O", 0.817, 0.9788, 0.9245]]}, "structure_after_r2scan": {"lattice_angstrom": [[9.567, 5.524, 0.0], [-9.567, 5.524, 0.0], [0.0, 0.0, 48.794]], "sites_fractional": [["Ga", 0.9947, 0.4929, 0.573], ["Ga", 0.1684, 0.8305, 0.5743], ["Ga", 0.0099, 0.0, 0.5751], ["Ga", 0.1641, 0.3318, 0.5717], ["Ga", 0.3262, 0.6626, 0.5741], ["Ga", 0.3298, 0.1652, 0.57], ["Ga", 0.4959, 0.5031, 0.5767], ["Ga", 0.6694, 0.8363, 0.5765], ["Ga", 0.4978, 0.9986, 0.58], ["Ga", 0.6679, 0.3308, 0.5749], ["Ga", 0.8406, 0.6657, 0.5777], ["Ga", 0.833, 0.164, 0.5729], ["N", 0.1611, 0.6597, 0.5607], ["N", 0.3366, 0.002, 0.5622], ["N", 0.1675, 0.1672, 0.5596], ["N", 0.3331, 0.502, 0.5604], ["N", 0.4972, 0.8319, 0.5641], ["N", 0.4998, 0.3353, 0.5637], ["N", 0.6701, 0.6673, 0.5647], ["N", 0.8404, 0.9996, 0.5623], ["N", 0.6628, 0.1599, 0.562], ["N", 0.8302, 0.4994, 0.5612], ["N", 0.0027, 0.831, 0.5618], ["N", 0.9967, 0.3276, 0.5597], ["Ga", 0.1659, 0.6653, 0.5213], ["Ga", 0.3348, 0.9993, 0.5218], ["Ga", 0.1657, 0.1664, 0.5204], ["Ga", 0.3339, 0.501, 0.5213], ["Ga", 0.4997, 0.8339, 0.5231], ["Ga", 0.5013, 0.3351, 0.5221], ["Ga", 0.668, 0.6671, 0.5234], ["Ga", 0.8347, 0.0, 0.5221], ["Ga", 0.6653, 0.165, 0.5223], ["Ga", 0.8331, 0.5008, 0.5219], ["Ga", 0.9999, 0.8323, 0.5221], ["Ga", 0.9993, 0.3327, 0.5207], ["N", 0.0, 0.5, 0.5087], ["N", 0.1667, 0.8333, 0.5087], ["N", 0.0, 0.0, 0.5087], ["N", 0.1667, 0.3333, 0.5087], ["N", 0.3333, 0.6667, 0.5087], ["N", 0.3333, 0.1667, 0.5087], ["N", 0.5, 0.5, 0.5087], ["N", 0.6667, 0.8333, 0.5087], ["N", 0.5, 0.0, 0.5087], ["N", 0.6667, 0.3333, 0.5087], ["N", 0.8333, 0.6667, 0.5087], ["N", 0.8333, 0.1667, 0.5087], ["Ga", 0.0, 0.5, 0.4686], ["Ga", 0.1667, 0.8333, 0.4686], ["Ga", 0.0, 0.0, 0.4686], ["Ga", 0.1667, 0.3333, 0.4686], ["Ga", 0.3333, 0.6667, 0.4686], ["Ga", 0.3333, 0.1667, 0.4686], ["Ga", 0.5, 0.5, 0.4686], ["Ga", 0.6667, 0.8333, 0.4686], ["Ga", 0.5, 0.0, 0.4686], ["Ga", 0.6667, 0.3333, 0.4686], ["Ga", 0.8333, 0.6667, 0.4686], ["Ga", 0.8333, 0.1667, 0.4686], ["N", 0.1667, 0.6667, 0.4554], ["N", 0.3333, 1.0, 0.4554], ["N", 0.1667, 0.1667, 0.4554], ["N", 0.3333, 0.5, 0.4554], ["N", 0.5, 0.8333, 0.4554], ["N", 0.5, 0.3333, 0.4554], ["N", 0.6667, 0.6667, 0.4554], ["N", 0.8333, 1.0, 0.4554], ["N", 0.6667, 0.1667, 0.4554], ["N", 0.8333, 0.5, 0.4554], ["N", 0.0, 0.8333, 0.4554], ["N", 1.0, 0.3333, 0.4554], ["Ga", 0.1667, 0.6667, 0.4153], ["Ga", 0.3333, 1.0, 0.4153], ["Ga", 0.1667, 0.1667, 0.4153], ["Ga", 0.3333, 0.5, 0.4153], ["Ga", 0.5, 0.8333, 0.4153], ["Ga", 0.5, 0.3333, 0.4153], ["Ga", 0.6667, 0.6667, 0.4153], ["Ga", 0.8333, 1.0, 0.4153], ["Ga", 0.6667, 0.1667, 0.4153], ["Ga", 0.8333, 0.5, 0.4153], ["Ga", 0.0, 0.8333, 0.4153], ["Ga", 1.0, 0.3333, 0.4153], ["N", 0.0, 0.5, 0.4022], ["N", 0.1667, 0.8333, 0.4022], ["N", 0.0, 0.0, 0.4022], ["N", 0.1667, 0.3333, 0.4022], ["N", 0.3333, 0.6667, 0.4022], ["N", 0.3333, 0.1667, 0.4022], ["N", 0.5, 0.5, 0.4022], ["N", 0.6667, 0.8333, 0.4022], ["N", 0.5, 0.0, 0.4022], ["N", 0.6667, 0.3333, 0.4022], ["N", 0.8333, 0.6667, 0.4022], ["N", 0.8333, 0.1667, 0.4022], ["Ga", 0.0, 0.5, 0.3621], ["Ga", 0.1667, 0.8333, 0.3621], ["Ga", 0.0, 0.0, 0.3621], ["Ga", 0.1667, 0.3333, 0.3621], ["Ga", 0.3333, 0.6667, 0.3621], ["Ga", 0.3333, 0.1667, 0.3621], ["Ga", 0.5, 0.5, 0.3621], ["Ga", 0.6667, 0.8333, 0.3621], ["Ga", 0.5, 0.0, 0.3621], ["Ga", 0.6667, 0.3333, 0.3621], ["Ga", 0.8333, 0.6667, 0.3621], ["Ga", 0.8333, 0.1667, 0.3621], ["N", 0.1667, 0.6667, 0.349], ["N", 0.3333, 1.0, 0.349], ["N", 0.1667, 0.1667, 0.349], ["N", 0.3333, 0.5, 0.349], ["N", 0.5, 0.8333, 0.349], ["N", 0.5, 0.3333, 0.349], ["N", 0.6667, 0.6667, 0.349], ["N", 0.8333, 1.0, 0.349], ["N", 0.6667, 0.1667, 0.349], ["N", 0.8333, 0.5, 0.349], ["N", 0.0, 0.8333, 0.349], ["N", 1.0, 0.3333, 0.349], ["H", 0.3333, 1.0, 0.3281], ["H", 0.1667, 0.1667, 0.3281], ["H", 0.3333, 0.5, 0.3281], ["H", 0.5, 0.8333, 0.3281], ["H", 0.6667, 0.6667, 0.3281], ["H", 0.6667, 0.1667, 0.3281], ["H", 0.8333, 0.5, 0.3281], ["H", 0.0, 0.8333, 0.3281], ["H", 1.0, 0.3333, 0.3281], ["Ga", 0.9998, 0.5069, 0.0001], ["Ga", 0.1706, 0.8358, 0.9977], ["Ga", 0.9975, 0.0005, 0.9991], ["Ga", 0.1641, 0.3422, 0.9954], ["Ga", 0.3303, 0.6604, 0.0034], ["Ga", 0.3268, 0.1705, 0.9999], ["Ga", 0.4998, 0.499, 0.9995], ["Ga", 0.6647, 0.8321, 0.0015], ["Ga", 0.5018, 0.0016, 0.9982], ["Ga", 0.6657, 0.3322, 0.0071], ["Ga", 0.8313, 0.668, 0.0035], ["Ga", 0.8416, 0.1657, 0.9979], ["N", 0.1698, 0.6705, 0.0132], ["N", 0.3371, 0.0065, 0.012], ["N", 0.1602, 0.1727, 0.0125], ["N", 0.3341, 0.4969, 0.0132], ["N", 0.4954, 0.8321, 0.0128], ["N", 0.4991, 0.3334, 0.0136], ["N", 0.6641, 0.6645, 0.0152], ["N", 0.8305, 0.9981, 0.0138], ["N", 0.6729, 0.1676, 0.0125], ["N", 0.8307, 0.5001, 0.0149], ["N", 0.0036, 0.8343, 0.0125], ["N", 0.0002, 0.3407, 0.0121], ["Ga", 0.1669, 0.6679, 0.0533], ["Ga", 0.334, 0.0011, 0.0522], ["Ga", 0.1648, 0.1682, 0.0522], ["Ga", 0.3328, 0.498, 0.0531], ["Ga", 0.4997, 0.8335, 0.0531], ["Ga", 0.4981, 0.3335, 0.0538], ["Ga", 0.6657, 0.6662, 0.054], ["Ga", 0.8336, 1.0, 0.053], ["Ga", 0.6682, 0.1648, 0.0532], ["Ga", 0.8344, 0.501, 0.0546], ["Ga", 0.0018, 0.835, 0.0527], ["Ga", 0.0007, 0.3341, 0.0521], ["N", 0.0, 0.5, 0.0663], ["N", 0.1667, 0.8333, 0.0663], ["N", 0.0, 0.0, 0.0663], ["N", 0.1667, 0.3333, 0.0663], ["N", 0.3333, 0.6667, 0.0663], ["N", 0.3333, 0.1667, 0.0663], ["N", 0.5, 0.5, 0.0663], ["N", 0.6667, 0.8333, 0.0663], ["N", 0.5, 0.0, 0.0663], ["N", 0.6667, 0.3333, 0.0663], ["N", 0.8333, 0.6667, 0.0663], ["N", 0.8333, 0.1667, 0.0663], ["Ga", 0.0, 0.5, 0.1065], ["Ga", 0.1667, 0.8333, 0.1065], ["Ga", 0.0, 0.0, 0.1065], ["Ga", 0.1667, 0.3333, 0.1065], ["Ga", 0.3333, 0.6667, 0.1065], ["Ga", 0.3333, 0.1667, 0.1065], ["Ga", 0.5, 0.5, 0.1065], ["Ga", 0.6667, 0.8333, 0.1065], ["Ga", 0.5, 0.0, 0.1065], ["Ga", 0.6667, 0.3333, 0.1065], ["Ga", 0.8333, 0.6667, 0.1065], ["Ga", 0.8333, 0.1667, 0.1065], ["N", 0.1667, 0.6667, 0.1196], ["N", 0.3333, 1.0, 0.1196], ["N", 0.1667, 0.1667, 0.1196], ["N", 0.3333, 0.5, 0.1196], ["N", 0.5, 0.8333, 0.1196], ["N", 0.5, 0.3333, 0.1196], ["N", 0.6667, 0.6667, 0.1196], ["N", 0.8333, 1.0, 0.1196], ["N", 0.6667, 0.1667, 0.1196], ["N", 0.8333, 0.5, 0.1196], ["N", 0.0, 0.8333, 0.1196], ["N", 1.0, 0.3333, 0.1196], ["Ga", 0.1667, 0.6667, 0.1597], ["Ga", 0.3333, 1.0, 0.1597], ["Ga", 0.1667, 0.1667, 0.1597], ["Ga", 0.3333, 0.5, 0.1597], ["Ga", 0.5, 0.8333, 0.1597], ["Ga", 0.5, 0.3333, 0.1597], ["Ga", 0.6667, 0.6667, 0.1597], ["Ga", 0.8333, 1.0, 0.1597], ["Ga", 0.6667, 0.1667, 0.1597], ["Ga", 0.8333, 0.5, 0.1597], ["Ga", 0.0, 0.8333, 0.1597], ["Ga", 1.0, 0.3333, 0.1597], ["N", 0.0, 0.5, 0.1728], ["N", 0.1667, 0.8333, 0.1728], ["N", 0.0, 0.0, 0.1728], ["N", 0.1667, 0.3333, 0.1728], ["N", 0.3333, 0.6667, 0.1728], ["N", 0.3333, 0.1667, 0.1728], ["N", 0.5, 0.5, 0.1728], ["N", 0.6667, 0.8333, 0.1728], ["N", 0.5, 0.0, 0.1728], ["N", 0.6667, 0.3333, 0.1728], ["N", 0.8333, 0.6667, 0.1728], ["N", 0.8333, 0.1667, 0.1728], ["Ga", 0.0, 0.5, 0.2129], ["Ga", 0.1667, 0.8333, 0.2129], ["Ga", 0.0, 0.0, 0.2129], ["Ga", 0.1667, 0.3333, 0.2129], ["Ga", 0.3333, 0.6667, 0.2129], ["Ga", 0.3333, 0.1667, 0.2129], ["Ga", 0.5, 0.5, 0.2129], ["Ga", 0.6667, 0.8333, 0.2129], ["Ga", 0.5, 0.0, 0.2129], ["Ga", 0.6667, 0.3333, 0.2129], ["Ga", 0.8333, 0.6667, 0.2129], ["Ga", 0.8333, 0.1667, 0.2129], ["N", 0.1667, 0.6667, 0.226], ["N", 0.3333, 1.0, 0.226], ["N", 0.1667, 0.1667, 0.226], ["N", 0.3333, 0.5, 0.226], ["N", 0.5, 0.8333, 0.226], ["N", 0.5, 0.3333, 0.226], ["N", 0.6667, 0.6667, 0.226], ["N", 0.8333, 1.0, 0.226], ["N", 0.6667, 0.1667, 0.226], ["N", 0.8333, 0.5, 0.226], ["N", 0.0, 0.8333, 0.226], ["N", 1.0, 0.3333, 0.226], ["H", 0.3333, 1.0, 0.2469], ["H", 0.1667, 0.1667, 0.2469], ["H", 0.3333, 0.5, 0.2469], ["H", 0.5, 0.8333, 0.2469], ["H", 0.6667, 0.6667, 0.2469], ["H", 0.6667, 0.1667, 0.2469], ["H", 0.8333, 0.5, 0.2469], ["H", 0.0, 0.8333, 0.2469], ["H", 1.0, 0.3333, 0.2469], ["O", 0.6912, 0.0282, 0.6568], ["O", 0.315, 0.1625, 0.839], ["O", 0.4698, 0.2254, 0.771], ["Si", 0.8547, 0.8997, 0.754], ["O", 0.019, 0.4234, 0.8414], ["O", 0.0907, 0.6637, 0.6445], ["O", 0.891, 0.4175, 0.7044], ["O", 0.1428, 0.8628, 0.7513], ["Si", 0.843, 0.3601, 0.9172], ["O", 0.6845, 0.2399, 0.7421], ["O", 0.3609, 0.2795, 0.9112], ["O", 0.5798, 0.9441, 0.8061], ["Si", 0.7485, 0.8414, 0.9055], ["O", 0.9892, 0.5848, 0.968], ["Ta", 0.7124, 0.6081, 0.7663], ["O", 0.738, 0.5381, 0.8006], ["O", 0.5218, 0.4789, 0.7597], ["O", 0.6576, 0.7958, 0.9656], ["O", 0.6528, 0.3649, 0.6839], ["O", 0.0818, 0.6092, 0.8795], ["O", 0.7635, 0.9272, 0.8384], ["O", 0.3464, 0.3849, 0.8617], ["O", 0.5137, 0.0175, 0.6174], ["O", 0.1511, 0.4434, 0.7927], ["O", 0.2176, 0.4418, 0.9059], ["Si", 0.8316, 0.8379, 0.8497], ["O", 0.0949, 0.0196, 0.6084], ["Si", 0.1584, 0.8754, 0.9327], ["O", 0.5205, 0.5189, 0.9623], ["O", 0.2735, 0.7749, 0.7213], ["O", 0.9926, 0.7598, 0.9304], ["Si", 0.4158, 0.3332, 0.8386], ["O", 0.8092, 0.4825, 0.9268], ["O", 0.9899, 0.3966, 0.9304], ["O", 0.98, 0.2871, 0.743], ["O", 0.1718, 0.1452, 0.6575], ["O", 0.6939, 0.8878, 0.6122], ["O", 0.0418, 0.1817, 0.8108], ["Si", 0.2975, 0.4671, 0.6233], ["Si", 0.222, 0.7115, 0.8964], ["O", 0.5091, 0.8068, 0.7416], ["Si", 0.5178, 0.1687, 0.7448], ["O", 0.7263, 0.2122, 0.9287], ["O", 0.407, 0.3302, 0.6785], ["Si", 0.9007, 0.6153, 0.9461], ["O", 0.2208, 0.6449, 0.9265], ["O", 0.0236, 0.8626, 0.653], ["O", 0.2609, 0.2712, 0.7602], ["Ta", 0.1213, 0.0875, 0.8288], ["O", 0.8824, 0.3657, 0.7839], ["Si", 0.168, 0.7325, 0.7471], ["O", 0.0753, 0.1821, 0.9214], ["O", 0.5052, 0.9507, 0.6958], ["Si", 0.9538, 0.081, 0.943], ["O", 0.2197, 0.8627, 0.9619], ["Si", 0.5699, 0.0877, 0.9355], ["O", 0.2004, 0.4616, 0.9643], ["O", 0.2616, 0.5176, 0.7452], ["Ta", 0.8709, 0.398, 0.7438], ["Si", 0.9631, 0.6994, 0.6436], ["O", 0.7965, 0.1712, 0.8257], ["O", 0.8532, 0.3613, 0.8843], ["Si", 0.0532, 0.012, 0.6405], ["O", 0.0963, 0.1535, 0.8647], ["Si", 0.953, 0.4847, 0.8632], ["O", 0.1749, 0.295, 0.7008], ["Si", 0.5167, 0.8929, 0.8843], ["O", 0.6945, 0.3237, 0.6114], ["Si", 0.8161, 0.433, 0.6778], ["O", 0.2018, 0.0354, 0.9284], ["O", 0.6103, 0.8232, 0.8911], ["Si", 0.7788, 0.0212, 0.6314], ["Si", 0.4919, 0.2527, 0.6865], ["O", 0.7894, 0.6417, 0.9652], ["Si", 0.4129, 0.3338, 0.7752], ["O", 0.2503, 0.8253, 0.6062], ["O", 0.918, 0.8288, 0.7774], ["O", 0.7822, 0.51, 0.7474], ["O", 0.5139, 0.98, 0.9104], ["O", 0.1752, 0.3328, 0.6083], ["O", 0.8264, 0.1714, 0.613], ["Si", 0.4394, 0.8844, 0.7251], ["O", 0.4519, 0.5085, 0.6127], ["O", 0.7672, 0.97, 0.764], ["Ta", 0.9707, 0.3131, 0.8099], ["O", 0.9161, 0.0277, 0.6432], ["O", 0.0192, 0.0174, 0.7459], ["Si", 0.6819, 0.0122, 0.8326], ["O", 0.1683, 0.0339, 0.7933], ["O", 0.8602, 0.5352, 0.847], ["O", 0.6669, 0.7304, 0.789], ["O", 0.5833, 0.9967, 0.8584], ["O", 0.7295, 0.6749, 0.8437], ["O", 0.2384, 0.7132, 0.7748], ["Ta", 0.2143, 0.2822, 0.892], ["Si", 0.654, 0.6615, 0.9527], ["Ta", 0.5775, 0.8248, 0.7784], ["O", 0.5662, 0.0123, 0.9638], ["O", 0.4156, 0.6504, 0.79], ["O", 0.4543, 0.126, 0.6649], ["O", 0.2225, 0.8517, 0.9048], ["Si", 0.833, 0.3275, 0.6226], ["O", 0.4773, 0.1623, 0.9395], ["Si", 0.1574, 0.4801, 0.9333], ["O", 0.3605, 0.7996, 0.6527], ["Ta", 0.1594, 0.3282, 0.7378], ["O", 0.6958, 0.6921, 0.9211], ["O", 0.5821, 0.3979, 0.8436], ["Ta", 0.5034, 0.989, 0.6566], ["Si", 0.2513, 0.2963, 0.6723], ["O", 0.9224, 0.1748, 0.9648], ["O", 0.9869, 0.9007, 0.8363], ["O", 0.8401, 0.3379, 0.6551], ["O", 0.7606, 0.7539, 0.7376], ["Si", 0.7265, 0.5347, 0.8335], ["O", 0.3978, 0.3688, 0.8067], ["O", 0.9731, 0.4459, 0.6088], ["Si", 0.3406, 0.1781, 0.9368], ["O", 0.3612, 0.7627, 0.8783], ["O", 0.4543, 0.0026, 0.7472], ["O", 0.279, 0.6087, 0.6146], ["Si", 0.0801, 0.9423, 0.7679], ["O", 0.8587, 0.8576, 0.8824], ["O", 0.9918, 0.9844, 0.9624], ["Si", 0.2392, 0.7229, 0.6303], ["O", 0.3181, 0.2318, 0.9659], ["O", 0.8922, 0.6777, 0.6136], ["O", 0.861, 0.5884, 0.6663], ["O", 0.0361, 0.5807, 0.7437], ["O", 0.4508, 0.1972, 0.7175], ["O", 0.2685, 0.4316, 0.6555], ["Si", 0.2643, 0.581, 0.7769], ["O", 0.8171, 0.978, 0.9247]]}, "definitions": "The barrier for holes is the channel's valence edge less the insulator's, and that for electrons is the insulator's conduction edge less the channel's. By our own rule, the glass's valence edge passes over one filled level for every 20 anions, which in oxides usually puts it 0.2 to 0.7 eV under the highest, and with nitrogen can put it further. Its conduction edge passes over up to as many empty levels that are spread over fewer than ten atoms.", "run_times": ["r²SCAN and HSE06 on the channel's crystal (4 atoms): 11 s on 16 vCPUs (Intel Xeon).", "melt, quench and vibrations of the glass with PET-MAD, 6 runs (124 atoms): 1,035 to 2,204 s each on 4 vCPUs (AMD EPYC, Intel Xeon).", "r²SCAN relaxation of the glass in the DFT code, 6 runs (124 atoms): 179 to 843 s each on 16 vCPUs (AMD EPYC).", "levels of the glass in the DFT code, once with HSE06 and twice with dielectric-dependent PBE0, 6 runs (124 atoms): 319 to 1,192 s each on 16 vCPUs (AMD EPYC, Intel Xeon).", "melt and quench of the insulator on the channel with PET-MAD, 10 runs (301 atoms): 680 to 3,142 s each on 16 vCPUs (AMD EPYC, Intel Xeon).", "r²SCAN relaxation of the stack in the DFT code, 10 runs (391 atoms): 357 to 990 s each on 16 vCPUs (AMD EPYC, Intel Xeon)."]}